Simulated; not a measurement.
{"formula": "PoS2", "space_group": "C2/m", "property": "refractive index and optical absorption", "method": {"name": "r²SCAN+rVV10 by independent particles, moved to HSE06's gap, without excitons, local fields, phonons or spin–orbit coupling", "program": "dft", "known_error": "In our test on PbTe, whose gap spin–orbit coupling nearly closes, this method falsely made it a solar cell of 28% efficiency."}, "notes": ["Local fields would lower the index and the absorption most for light polarised perpendicular to its layers. In our tests on four layered semiconductors, that index less the one within the layers was 0.2 to 0.6 too high, so a large birefringence may be half the real one, and a small one many times too small or of the wrong sign. If p, d or f levels of Po form a band edge, spin–orbit coupling mixes them, which can shrink the spread between polarisations.", "The onsets share the error of HSE06's gap. We have no test against measurement on compounds of Po or At, and in our tests on 56 of Tl, Pb or Bi, HSE06 without spin–orbit coupling missed the measured gap by 0.5 eV on average, and was usually too wide.", "Coordinates of k are in the reciprocal axes of the conventional cell.", "The remaining notes are on the crystal's structure and ground state.", "Nearly all the compounds of Po from which the hull is built are copies of like elements' compounds, so a missing competing phase is likelier than usual.", "Without spin–orbit coupling, the gap in r²SCAN+rVV10 of a compound of Pb, Bi or Po can be far wider than the real one, as it is in PbTe and Bi₂Te₃.", "With spin–orbit coupling a gap in r²SCAN+rVV10 is usually too narrow, so it needn't be nearer the real one than the gap without."], "caution": "Some of these results are doubtful; see the notes after them.", "structure": {"cell": {"a": 8.216, "b": 3.912, "c": 5.029, "beta": 91.37}, "sites": [["Po", "2a", 0, 0, 0], ["S", "4i", 0.4047, 0, 0.358]], "relaxed_in": "r²SCAN+rVV10", "starting_structure": "a guess, made by putting other elements into another crystal's structure, with its cell estimated from like compounds, by learned potentials and a fit to DFT's volumes"}, "values": {"refractive_index_at_long_wavelengths": 3.46, "electronic_permittivity": 11.9, "refractive_index_at_589_nm": 4.6, "refractive_index_at_589_nm_by_polarisation": {"at 12° from a": 3.38, "along b": 4.99, "at 11° from c": 5.2}, "birefringence_at_long_wavelengths": 1.029, "birefringence_at_589_nm": 1.821, "abbe_number": null, "onset_of_direct_absorption_at_1_per_μm_eV": 2.17, "onset_above_band_gap_eV": 0.58, "onset_of_direct_absorption_at_10_per_μm_eV": 2.3, "direct_absorption_at_589_nm_per_μm": 0, "efficiency_of_an_ideal_solar_cell_0.5_μm_thick_by_direct_absorption_percent": 13.0}, "ground_state": {"method": "r²SCAN+rVV10", "program": "dft", "energy_above_hull_meV_per_atom": 11, "magnetic_order": "none"}, "notes_on_the_results": {"notes": ["Spin–orbit coupling takes much of HSE06's least direct gap, so this spectrum, which lacks it, may be far from the real one.", "Every transition is moved up by 0.49 eV, which makes the least direct gap 2.15 eV, as in HSE06. The band gap in HSE06 is 1.59 eV, and without phonons nothing is absorbed between the two.", "The transition across r²SCAN+rVV10's least direct gap, at a point near k = (0.01, 0, 0.27), is allowed: its Kane energy 2|p|²/m is 1.41 eV, as a mean over polarisations.", "Some polarisation reaches 1 per μm at 2.15 eV, and at 2.29 eV all of them do, a spread of 0.14 eV. The first polarisation lies at 32° from c and the last at 24° from a, 81° apart.", "Up to 9 eV, the mean ε₂, smoothed by 0.1 eV, has peaks of 22 at 3.2 eV and 5.2 at 7.1 eV.", "The mean index rises by 0.7801 from 656 to 486 nm, for an Abbe number of 4.6, which doesn't count, since the crystal absorbs at or near those wavelengths.", "Sunlight (AM1.5G) offers 25.8 mA/cm² above the band gap of 1.59 eV, of which a film 500 nm thick on a mirror, with no reflection at its front, absorbs 11.2 by direct transitions. With only the radiative loss of a perfect absorber with that gap, a film's efficiency would be 13.0%. With so indirect a gap a real film also absorbs with a phonon's help, as silicon does, and could be far more efficient.", "Spin–orbit coupling, which is left out, narrows the least direct gap by 0.91 eV, and may move the onsets by as much. The absorption at 589 nm could then be much stronger. A solar cell's efficiency could be far from this one.", "The remaining notes are on the crystal's structure and ground state.", "The crystal's relaxation began in space group C2 with 3 atoms in the primitive cell, and ended within 0.03 Å of the higher symmetry of space group C2/m."]}, "run_times": {"this_property": ["HSE06 single point with band energies (3 atoms, 243 k-points, bands at 13 k-points): 33 s on 16 vCPUs (Intel Xeon).", "r²SCAN+rVV10 single point with independent-particle optics, 2 runs (3 atoms, 240 k-points): 17 s (1 k-point for the optics, 7 empty bands) and 4.2 min (16 empty bands, k·p interpolation between the k-points) on 4 vCPUs (Intel Xeon).", "Together these used 27 vCPU-minutes."]}}